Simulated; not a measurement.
{"formula": "Sm2Co(SO4)2(TeO3)2", "space_group": "P-1", "property": "infrared spectrum", "method": {"name": "r²SCAN+U (U = 2.3 eV on Co), from the harmonic vibrations at Γ and the Born charges, with those charges from Berry phases, and with the electronic permittivity in HSE06", "program": "our DFT code", "known_error": "In our tests of r²SCAN on 200 measured infrared and Raman lines of 41 crystals, half of the frequencies were within 1.6% and nine in ten within 7%, soft ones worst, but no intensity was compared with a measurement; none of those tests used our PAW files with 4f in the core or was on a magnet."}, "notes": ["By symmetry, the optical modes are 30Ag, seen in Raman spectra alone; and 30Au, seen in infrared spectra alone.", "Only a few kinds of bond are examined in naming a mode's motion, so it may also stretch others.", "The lines are at their harmonic, transverse frequencies. Stability away from Γ wasn't calculated. Intensities are areas, averaged over directions and for a mole of the formula as it's written. A relative one has the largest as 100, and is null where symmetry forbids the line. Only the main shares of the kinetic energy are given.", "The values leave out spin–orbit coupling.", "The remaining notes are on the crystal's structure and ground state.", "Sm is calculated as trivalent, with its 4f electrons held in the core, so their moment and levels are left out. Its PAW file is pslibrary's, regenerated with an added f projector that was set by agreement with VASP.", "Sm's empty 4f level may really lie below the conduction band, and narrow the gap.", "VASP's runs for spin–orbit coupling didn't start from the ground state's filling of the orbitals, and with a U they may have ended in others.", "In our tests on oxides, the gap in r²SCAN with a U missed measured ones by 0.5 eV on average, and was about as often too wide as too narrow.", "The ground state's values with spin–orbit coupling are our DFT code's without it, plus the changes that VASP finds in r²SCAN+U, since our DFT code can't add it with our PAW files that hold 4f electrons in the core.", "r²SCAN+U can choose the wrong magnetic order, or give one to a crystal that really has none."], "caution": "Some of these results are doubtful; see the notes after them.", "values": {"infrared_active_lines": 30, "strongest_line_cm-1": 1165, "its_intensity_km_per_mol": 2292, "total_intensity_km_per_mol": 14328, "highest_polar_longitudinal_frequency_cm-1": 1228, "lines": [{"frequency_cm-1": 58, "symmetry": "Ag", "relative_intensity": null, "raman_active": true, "kinetic_energy": "O 55%, Sm 28%"}, {"frequency_cm-1": 83, "symmetry": "Ag", "relative_intensity": null, "raman_active": true, "kinetic_energy": "Te 44%, Sm 33%, O 18%"}, {"frequency_cm-1": 87, "symmetry": "Au", "relative_intensity": 0, "raman_active": false, "kinetic_energy": "O 68%"}, {"frequency_cm-1": 96, "symmetry": "Ag", "relative_intensity": null, "raman_active": true, "kinetic_energy": "Te 67%, O 17%, Sm 15%"}, {"frequency_cm-1": 100, "symmetry": "Au", "relative_intensity": 1, "raman_active": false, "kinetic_energy": "Te 42%, Sm 31%, O 18%"}, {"frequency_cm-1": 112, "symmetry": "Ag", "relative_intensity": null, "raman_active": true, "kinetic_energy": "O 62%, Sm 29%"}, {"frequency_cm-1": 123, "symmetry": "Au", "relative_intensity": 3, "raman_active": false, "kinetic_energy": "O 52%"}, {"frequency_cm-1": 133, "symmetry": "Au", "relative_intensity": 3, "raman_active": false, "kinetic_energy": "O 38%, Sm 31%, Co 15%"}, {"frequency_cm-1": 134, "symmetry": "Ag", "relative_intensity": null, "raman_active": true, "kinetic_energy": "O 41%, Te 27%, Sm 23%"}, {"frequency_cm-1": 144, "symmetry": "Ag", "relative_intensity": null, "raman_active": true, "kinetic_energy": "Sm 46%, O 35%"}, {"frequency_cm-1": 149, "symmetry": "Ag", "relative_intensity": null, "raman_active": true, "kinetic_energy": "O 56%, Te 30%"}, {"frequency_cm-1": 156, "symmetry": "Au", "relative_intensity": 4, "raman_active": false, "kinetic_energy": "O 50%, Co 19%"}, {"frequency_cm-1": 161, "symmetry": "Au", "relative_intensity": 4, "raman_active": false, "kinetic_energy": "O 43%, Te 24%, Co 16%"}, {"frequency_cm-1": 164, "symmetry": "Ag", "relative_intensity": null, "raman_active": true, "kinetic_energy": "O 42%, Sm 34%, Te 16%"}, {"frequency_cm-1": 169, "symmetry": "Au", "relative_intensity": 15, "raman_active": false, "kinetic_energy": "O 61%, Sm 16%"}, {"frequency_cm-1": 173, "symmetry": "Ag", "relative_intensity": null, "raman_active": true, "kinetic_energy": "Sm 38%, O 31%, Te 23%"}, {"frequency_cm-1": 184, "symmetry": "Au", "relative_intensity": 9, "raman_active": false, "kinetic_energy": "O 50%, Co 16%"}, {"frequency_cm-1": 185, "symmetry": "Ag", "relative_intensity": null, "raman_active": true, "kinetic_energy": "O 62%, S 24%", "motion": "shifts SO₄ groups"}, {"frequency_cm-1": 191, "symmetry": "Ag", "relative_intensity": null, "raman_active": true, "kinetic_energy": "O 63%, Sm 26%"}, {"frequency_cm-1": 193, "symmetry": "Au", "relative_intensity": 7, "raman_active": false, "kinetic_energy": "O 54%, Co 22%, Sm 18%"}, {"frequency_cm-1": 203, "symmetry": "Au", "relative_intensity": 6, "raman_active": false, "kinetic_energy": "O 51%, Co 18%, Te 17%"}, {"frequency_cm-1": 223, "symmetry": "Au", "relative_intensity": 12, "raman_active": false, "kinetic_energy": "O 46%, Co 25%, Sm 17%"}, {"frequency_cm-1": 224, "symmetry": "Ag", "relative_intensity": null, "raman_active": true, "kinetic_energy": "O 94%"}, {"frequency_cm-1": 227, "symmetry": "Ag", "relative_intensity": null, "raman_active": true, "kinetic_energy": "O 90%", "motion": "turns SO₄ groups"}, {"frequency_cm-1": 245, "symmetry": "Au", "relative_intensity": 5, "raman_active": false, "kinetic_energy": "O 76%"}, {"frequency_cm-1": 246, "symmetry": "Au", "relative_intensity": 21, "raman_active": false, "kinetic_energy": "O 54%, Co 37%"}, {"frequency_cm-1": 265, "symmetry": "Ag", "relative_intensity": null, "raman_active": true, "kinetic_energy": "O 81%"}, {"frequency_cm-1": 266, "symmetry": "Au", "relative_intensity": 9, "raman_active": false, "kinetic_energy": "O 63%, Co 34%"}, {"frequency_cm-1": 288, "symmetry": "Au", "relative_intensity": 21, "raman_active": false, "kinetic_energy": "O 68%, Co 21%"}, {"frequency_cm-1": 309, "symmetry": "Ag", "relative_intensity": null, "raman_active": true, "kinetic_energy": "O 95%"}, {"frequency_cm-1": 367, "symmetry": "Ag", "relative_intensity": null, "raman_active": true, "kinetic_energy": "O 93%"}, {"frequency_cm-1": 384, "symmetry": "Au", "relative_intensity": 8, "raman_active": false, "kinetic_energy": "O 91%"}, {"frequency_cm-1": 408, "symmetry": "Au", "relative_intensity": 11, "raman_active": false, "kinetic_energy": "O 89%"}, {"frequency_cm-1": 411, "symmetry": "Ag", "relative_intensity": null, "raman_active": true, "kinetic_energy": "O 96%"}, {"frequency_cm-1": 423, "symmetry": "Au", "relative_intensity": 5, "raman_active": false, "kinetic_energy": "O 98%", "motion": "bends SO₄ groups"}, {"frequency_cm-1": 432, "symmetry": "Ag", "relative_intensity": null, "raman_active": true, "kinetic_energy": "O 98%", "motion": "bends SO₄ groups"}, {"frequency_cm-1": 454, "symmetry": "Ag", "relative_intensity": null, "raman_active": true, "kinetic_energy": "O 94%"}, {"frequency_cm-1": 469, "symmetry": "Au", "relative_intensity": 30, "raman_active": false, "kinetic_energy": "O 85%"}, {"frequency_cm-1": 481, "symmetry": "Ag", "relative_intensity": null, "raman_active": true, "kinetic_energy": "O 99%", "motion": "bends SO₄ groups"}, {"frequency_cm-1": 482, "symmetry": "Au", "relative_intensity": 3, "raman_active": false, "kinetic_energy": "O 98%", "motion": "bends SO₄ groups"}, {"frequency_cm-1": 586, "symmetry": "Au", "relative_intensity": 9, "raman_active": false, "kinetic_energy": "O 76%, S 24%", "motion": "bends SO₄ groups"}, {"frequency_cm-1": 594, "symmetry": "Ag", "relative_intensity": null, "raman_active": true, "kinetic_energy": "O 76%, S 24%", "motion": "bends SO₄ groups"}, {"frequency_cm-1": 597, "symmetry": "Au", "relative_intensity": 12, "raman_active": false, "kinetic_energy": "O 77%, S 22%", "motion": "bends SO₄ groups"}, {"frequency_cm-1": 599, "symmetry": "Ag", "relative_intensity": null, "raman_active": true, "kinetic_energy": "O 79%, S 21%", "motion": "bends SO₄ groups"}, {"frequency_cm-1": 633, "symmetry": "Au", "relative_intensity": 67, "raman_active": false, "kinetic_energy": "O 90%", "motion": "stretches Te–O"}, {"frequency_cm-1": 644, "symmetry": "Ag", "relative_intensity": null, "raman_active": true, "kinetic_energy": "O 89%", "motion": "stretches Te–O"}, {"frequency_cm-1": 656, "symmetry": "Au", "relative_intensity": 19, "raman_active": false, "kinetic_energy": "O 76%, S 22%", "motion": "bends SO₄ groups"}, {"frequency_cm-1": 657, "symmetry": "Ag", "relative_intensity": null, "raman_active": true, "kinetic_energy": "O 78%, S 22%", "motion": "bends SO₄ groups"}, {"frequency_cm-1": 694, "symmetry": "Au", "relative_intensity": 55, "raman_active": false, "kinetic_energy": "O 91%", "motion": "stretches Te–O"}, {"frequency_cm-1": 705, "symmetry": "Ag", "relative_intensity": null, "raman_active": true, "kinetic_energy": "O 91%", "motion": "stretches Te–O"}, {"frequency_cm-1": 761, "symmetry": "Au", "relative_intensity": 22, "raman_active": false, "kinetic_energy": "O 94%", "motion": "stretches Te–O"}, {"frequency_cm-1": 772, "symmetry": "Ag", "relative_intensity": null, "raman_active": true, "kinetic_energy": "O 94%", "motion": "stretches Te–O"}, {"frequency_cm-1": 988, "symmetry": "Au", "relative_intensity": 24, "raman_active": false, "kinetic_energy": "O 89%", "motion": "stretches S–O"}, {"frequency_cm-1": 1003, "symmetry": "Ag", "relative_intensity": null, "raman_active": true, "kinetic_energy": "O 96%", "motion": "stretches S–O symmetrically"}, {"frequency_cm-1": 1057, "symmetry": "Au", "relative_intensity": 46, "raman_active": false, "kinetic_energy": "O 69%, S 31%", "motion": "stretches S–O antisymmetrically"}, {"frequency_cm-1": 1083, "symmetry": "Ag", "relative_intensity": null, "raman_active": true, "kinetic_energy": "O 62%, S 38%", "motion": "stretches S–O antisymmetrically"}, {"frequency_cm-1": 1131, "symmetry": "Au", "relative_intensity": 99, "raman_active": false, "kinetic_energy": "O 57%, S 43%", "motion": "stretches S–O antisymmetrically"}, {"frequency_cm-1": 1138, "symmetry": "Ag", "relative_intensity": null, "raman_active": true, "kinetic_energy": "O 57%, S 43%", "motion": "stretches S–O antisymmetrically"}, {"frequency_cm-1": 1153, "symmetry": "Ag", "relative_intensity": null, "raman_active": true, "kinetic_energy": "O 56%, S 44%", "motion": "stretches S–O antisymmetrically"}, {"frequency_cm-1": 1165, "symmetry": "Au", "relative_intensity": 100, "raman_active": false, "kinetic_energy": "O 55%, S 45%", "motion": "stretches S–O antisymmetrically"}]}, "structure": {"cell": {"a": 5.333, "b": 7.908, "c": 8.184, "alpha": 64.69, "beta": 72.67, "gamma": 86.44}, "sites": [["Sm", "2i", 0.0861, 0.2503, 0.5179], ["Co", "1a", 0, 0, 0], ["Te", "2i", 0.4808, 0.7313, 0.1572], ["S", "2i", 0.2239, 0.7528, 0.7519], ["O", "2i", 0.0791, 0.5945, 0.7616], ["O", "2i", 0.1234, 0.778, 0.9273], ["O", "2i", 0.1789, 0.9213, 0.5875], ["O", "2i", 0.2524, 0.9234, 0.1646], ["O", "2i", 0.2535, 0.5655, 0.3926], ["O", "2i", 0.2798, 0.1913, 0.7556], ["O", "2i", 0.4928, 0.2752, 0.2827]], "relaxed_in": "r²SCAN+U (U = 2.3 eV on Co)", "starting_structure": "a calculated one from the Materials Project"}, "ground_state": {"method": "r²SCAN+U", "program": "our DFT code", "energy_above_hull_meV_per_atom": 0, "magnetic_order_without_4f_moments": "ferromagnetic", "kind_of_order_is_decided_in_this_method": false}, "notes_on_the_results": {"notes": ["The field's k-mesh was a little too coarse. So HSE06's response is corrected by half of the change that PBEsol+U shows from that mesh to a converged one, since HSE06's electronic permittivity changed by about that share in our tests. Uncorrected, the mean electronic permittivity is 3.15. In our tests HSE06's electronic permittivity was 5% below the measured one in MnO, and 7 to 25% below PBEsol+U's in four oxides.", "The second strongest line, at 1131 cm⁻¹, is 99% as strong as the strongest, so a small error could make them change places.", "The Born charges, as means over directions and each element's atoms, are 4.16 for Sm, 2.26 for Co, 3.36 for Te, 3.85 for S and −1.79 for O. A line's dipole needn't follow from the mean Born charges, since their principal values run from 2.27 to 4.10 for Te and from −3.39 to −0.86 for O.", "The remaining notes are on the crystal's structure and ground state.", "The magnetic order is undecided, since the lowest states are too close to rank with confidence.", "The gap depends on the order: in r²SCAN+U and on the same k-points, another state, with opposed spins and no net moment, has a gap that is 0.08 eV wider."]}, "run_times": {"this_property": ["Our DFT code, r²SCAN+U finite-difference Γ-point phonons with their ground state (21 atoms, 45 k-points, spin-polarised): 63 min on 16 vCPUs (AMD EPYC).", "Our DFT code, r²SCAN+U single point with Berry-phase polarisation, 64 runs (21 atoms, 45 k-points, spin-polarised): 15 to 33 s each on 16 vCPUs (AMD EPYC), summing to 26 min.", "Our DFT code, HSE06 single point (21 atoms, 12 k-points, spin-polarised): 5.5 min on 16 vCPUs (AMD EPYC).", "Our DFT code, HSE06 DFPT permittivity and Born charges with their ground state (21 atoms, 12 k-points, spin-polarised): 23 min on 32 vCPUs (AMD EPYC).", "Our DFT code, PBEsol+U single point, 3 runs (21 atoms, spin-polarised): from 17 s to 1.8 min (both of those: 45 k-points) on 16 vCPUs (AMD EPYC), summing to 2.7 min.", "Our DFT code, PBEsol+U single point, 2 runs (21 atoms, 24 k-points, spin-polarised, light settings): 17 to 20 s each on 4 vCPUs (AMD EPYC).", "Our DFT code, PBEsol+U search for the lowest filling of the orbitals, 2 runs (21 atoms, 12 k-points, spin-polarised, light settings): 13 to 81 s each on 4 vCPUs (AMD EPYC).", "Our DFT code, PBEsol+U single point with band energies, 2 runs (21 atoms, 140 k-points, spin-polarised): 39 s (bands at 59 k-points) and 58 s (bands at 152 k-points) on 16 vCPUs (AMD EPYC).", "Our DFT code, PBEsol+U DFPT permittivity and Born charges with their ground state, 2 runs (21 atoms, spin-polarised): 72 s (12 k-points) and 3.0 min (45 k-points) on 16 vCPUs (AMD EPYC).", "Together these used 40 vCPU-hours."]}}